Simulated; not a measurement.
{"formula": "La3Zn3SbSi2O14", "space_group": "P321", "property": "infrared spectrum", "method": {"name": "r²SCAN, from the harmonic vibrations at Γ and the Born charges", "program": "dft", "known_error": "In our tests of r²SCAN on 200 measured infrared and Raman lines of 41 crystals, half of the frequencies were within 1.6% and nine in ten within 7%, soft ones worst, but no intensity was compared with a measurement."}, "notes": ["By symmetry, the optical modes are 10A1, seen in Raman spectra alone; 12A2, seen in infrared spectra alone; and 22E, seen in both Raman and infrared spectra.", "Only a few kinds of bond are examined in naming a mode's motion, so it may also stretch others.", "The lines are at their harmonic, transverse frequencies, and a negative one is imaginary. Stability away from Γ wasn't calculated. Intensities are areas, averaged over directions and for a mole of the formula as it's written. A relative one has the largest as 100, and is null where symmetry forbids the line. Brackets give the direction of the field that is absorbed. Only the main shares of the kinetic energy are given.", "The values leave out spin–orbit coupling.", "The remaining notes are on the crystal's structure and ground state.", "The gap in r²SCAN is typically 20 to 30% too narrow, by our tests."], "caution": "Some of these results are doubtful; see the notes after them.", "structure": {"cell": {"a": 8.27, "c": 5.162}, "sites": [["La", "3e", 0.4244, 0, 0], ["Zn", "3f", 0.7575, 0, 0.5], ["Sb", "1a", 0, 0, 0], ["Si", "2d", "1/3", "2/3", 0.5578], ["O", "2d", "1/3", "2/3", 0.243], ["O", "6g", 0.0876, 0.2271, 0.2176], ["O", "6g", 0.1618, 0.682, 0.691]], "relaxed_in": "r²SCAN", "starting_structure": "a calculated one from the Open Quantum Materials Database"}, "values": {"infrared_active_lines": 34, "strongest_line_cm-1": null, "as_calculated_for_the_unstable_structure": {"strongest_line_cm-1": 491, "its_intensity_km_per_mol": 2175, "total_intensity_km_per_mol": 15704, "highest_polar_longitudinal_frequency_cm-1": 984, "lines": [{"frequency_cm-1": -47, "symmetry": "A2 (∥ c)", "relative_intensity": 13, "raman_active": false, "kinetic_energy": "O 76%, La 21%", "motion": "turns SiO₄ groups"}, {"frequency_cm-1": 79, "symmetry": "E (⊥ c)", "relative_intensity": 15, "raman_active": true, "kinetic_energy": "La 79%"}, {"frequency_cm-1": 92, "symmetry": "A2 (∥ c)", "relative_intensity": 1, "raman_active": false, "kinetic_energy": "O 37%, Sb 26%, Zn 25%"}, {"frequency_cm-1": 93, "symmetry": "E (⊥ c)", "relative_intensity": 0, "raman_active": true, "kinetic_energy": "La 46%, Zn 37%"}, {"frequency_cm-1": 115, "symmetry": "A1", "relative_intensity": null, "raman_active": true, "kinetic_energy": "La 75%, Zn 18%"}, {"frequency_cm-1": 115, "symmetry": "E (⊥ c)", "relative_intensity": 0, "raman_active": true, "kinetic_energy": "La 41%, Zn 30%, O 17%"}, {"frequency_cm-1": 119, "symmetry": "A2 (∥ c)", "relative_intensity": 2, "raman_active": false, "kinetic_energy": "La 62%, Zn 24%"}, {"frequency_cm-1": 129, "symmetry": "E (⊥ c)", "relative_intensity": 2, "raman_active": true, "kinetic_energy": "Zn 42%, O 26%, La 20%"}, {"frequency_cm-1": 153, "symmetry": "E (⊥ c)", "relative_intensity": 31, "raman_active": true, "kinetic_energy": "O 52%, La 21%"}, {"frequency_cm-1": 158, "symmetry": "A2 (∥ c)", "relative_intensity": 4, "raman_active": false, "kinetic_energy": "Zn 41%, O 36%, La 15%"}, {"frequency_cm-1": 159, "symmetry": "A1", "relative_intensity": null, "raman_active": true, "kinetic_energy": "O 83%", "motion": "turns SiO₄ groups"}, {"frequency_cm-1": 185, "symmetry": "E (⊥ c)", "relative_intensity": 53, "raman_active": true, "kinetic_energy": "O 66%"}, {"frequency_cm-1": 190, "symmetry": "A1", "relative_intensity": null, "raman_active": true, "kinetic_energy": "Zn 56%, O 25%, La 19%"}, {"frequency_cm-1": 191, "symmetry": "E (⊥ c)", "relative_intensity": 14, "raman_active": true, "kinetic_energy": "O 51%, La 27%"}, {"frequency_cm-1": 201, "symmetry": "A2 (∥ c)", "relative_intensity": 4, "raman_active": false, "kinetic_energy": "Zn 38%, O 29%, La 27%"}, {"frequency_cm-1": 220, "symmetry": "E (⊥ c)", "relative_intensity": 3, "raman_active": true, "kinetic_energy": "Zn 69%, O 26%"}, {"frequency_cm-1": 227, "symmetry": "E (⊥ c)", "relative_intensity": 5, "raman_active": true, "kinetic_energy": "O 63%, Zn 27%"}, {"frequency_cm-1": 251, "symmetry": "A1", "relative_intensity": null, "raman_active": true, "kinetic_energy": "O 80%"}, {"frequency_cm-1": 273, "symmetry": "E (⊥ c)", "relative_intensity": 27, "raman_active": true, "kinetic_energy": "O 78%"}, {"frequency_cm-1": 281, "symmetry": "A1", "relative_intensity": null, "raman_active": true, "kinetic_energy": "O 76%"}, {"frequency_cm-1": 285, "symmetry": "A2 (∥ c)", "relative_intensity": 20, "raman_active": false, "kinetic_energy": "O 54%, La 19%"}, {"frequency_cm-1": 297, "symmetry": "E (⊥ c)", "relative_intensity": 0, "raman_active": true, "kinetic_energy": "O 85%"}, {"frequency_cm-1": 302, "symmetry": "E (⊥ c)", "relative_intensity": 2, "raman_active": true, "kinetic_energy": "O 69%, Sb 21%"}, {"frequency_cm-1": 320, "symmetry": "A2 (∥ c)", "relative_intensity": 14, "raman_active": false, "kinetic_energy": "Sb 39%, Zn 28%, O 26%"}, {"frequency_cm-1": 406, "symmetry": "E (⊥ c)", "relative_intensity": 7, "raman_active": true, "kinetic_energy": "O 90%", "motion": "bends SiO₄ groups"}, {"frequency_cm-1": 421, "symmetry": "E (⊥ c)", "relative_intensity": 10, "raman_active": true, "kinetic_energy": "O 89%", "motion": "bends SiO₄ groups"}, {"frequency_cm-1": 454, "symmetry": "E (⊥ c)", "relative_intensity": 13, "raman_active": true, "kinetic_energy": "O 93%"}, {"frequency_cm-1": 491, "symmetry": "E (⊥ c)", "relative_intensity": 100, "raman_active": true, "kinetic_energy": "O 77%"}, {"frequency_cm-1": 502, "symmetry": "E (⊥ c)", "relative_intensity": 28, "raman_active": true, "kinetic_energy": "O 73%, Si 25%", "motion": "bends SiO₄ groups"}, {"frequency_cm-1": 509, "symmetry": "A2 (∥ c)", "relative_intensity": 9, "raman_active": false, "kinetic_energy": "O 92%"}, {"frequency_cm-1": 547, "symmetry": "A2 (∥ c)", "relative_intensity": 56, "raman_active": false, "kinetic_energy": "O 77%, Si 20%", "motion": "bends SiO₄ groups"}, {"frequency_cm-1": 554, "symmetry": "A1", "relative_intensity": null, "raman_active": true, "kinetic_energy": "O 83%, Si 16%", "motion": "bends SiO₄ groups"}, {"frequency_cm-1": 573, "symmetry": "E (⊥ c)", "relative_intensity": 0, "raman_active": true, "kinetic_energy": "O 94%"}, {"frequency_cm-1": 597, "symmetry": "E (⊥ c)", "relative_intensity": 46, "raman_active": true, "kinetic_energy": "O 88%", "motion": "stretches Zn–O and Sb–O"}, {"frequency_cm-1": 598, "symmetry": "A2 (∥ c)", "relative_intensity": 43, "raman_active": false, "kinetic_energy": "O 87%", "motion": "stretches Sb–O and Zn–O"}, {"frequency_cm-1": 606, "symmetry": "A1", "relative_intensity": null, "raman_active": true, "kinetic_energy": "O 95%"}, {"frequency_cm-1": 681, "symmetry": "E (⊥ c)", "relative_intensity": 0, "raman_active": true, "kinetic_energy": "O 93%", "motion": "stretches Zn–O"}, {"frequency_cm-1": 689, "symmetry": "A1", "relative_intensity": null, "raman_active": true, "kinetic_energy": "O 99%", "motion": "stretches Sb–O and Zn–O"}, {"frequency_cm-1": 839, "symmetry": "A2 (∥ c)", "relative_intensity": 11, "raman_active": false, "kinetic_energy": "O 95%", "motion": "stretches Si–O symmetrically"}, {"frequency_cm-1": 841, "symmetry": "A1", "relative_intensity": null, "raman_active": true, "kinetic_energy": "O 96%", "motion": "stretches Si–O symmetrically"}, {"frequency_cm-1": 882, "symmetry": "E (⊥ c)", "relative_intensity": 97, "raman_active": true, "kinetic_energy": "O 59%, Si 41%", "motion": "stretches Si–O antisymmetrically"}, {"frequency_cm-1": 917, "symmetry": "E (⊥ c)", "relative_intensity": 22, "raman_active": true, "kinetic_energy": "O 60%, Si 40%", "motion": "stretches Si–O antisymmetrically"}, {"frequency_cm-1": 934, "symmetry": "A2 (∥ c)", "relative_intensity": 70, "raman_active": false, "kinetic_energy": "O 57%, Si 43%", "motion": "stretches Si–O antisymmetrically"}, {"frequency_cm-1": 937, "symmetry": "A1", "relative_intensity": null, "raman_active": true, "kinetic_energy": "O 58%, Si 42%", "motion": "stretches Si–O antisymmetrically"}]}}, "ground_state": {"method": "r²SCAN", "program": "dft", "energy_above_hull_meV_per_atom": 2, "magnetic_order": "none"}, "notes_on_the_results": {"notes": ["The second strongest line, at 882 cm⁻¹, is 97% as strong as the strongest, so a small error could make them change places. No line or strength counts as a value, since the structure is unstable.", "The Born charges, as means over directions and each element's atoms, are 4.07 for La, 2.19 for Zn, 4.37 for Sb, 3.01 for Si and −2.08 for O. A line's dipole needn't follow from the mean Born charges, since their principal values run from −2.65 to −1.40 for O.", "An imaginary frequency means that in r²SCAN the crystal would distort along that vibration. Moving the atoms along the vibration at 47i cm⁻¹ would lower the space group to P3."]}, "run_times": {"this_property": ["r²SCAN DFPT Γ-point phonons, permittivity and Born charges with their ground state (23 atoms, 36 k-points, further k-points of its own for the field's response): 66 s on 16 vCPUs (AMD EPYC)."]}}